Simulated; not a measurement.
{"material": "amorphous Si₈₈Li₁₂ oxide", "family": "silicate glasses and oxynitrides", "design": {"base": "Si", "second": "Li", "second_percent": 12, "third": null, "third_percent": 0, "fourth": null, "fourth_percent": 0, "nitrogen": 0}, "nominal_atomic_percent": {"Li": 4.26, "O": 64.54, "Si": 31.21}, "method": "One cell of this glass, which learned potentials quenched from the melt and DFT then relaxed. One cell's values scatter about the glass's. Springs kept the hot anions from pairing. So fast a quench leaves more disorder than a real glass has, and the composition may really crystallise or unmix. VASP then calculated the cells in r²SCAN+rVV10 at one k-point, without spin. A cell counts as relaxed if no force is over 0.15 eV/Å. A learned potential proposes how the ions follow a strain or a field, and directions in which it slides are pinned. That can leave one cell's modulus a fifth too high. The moduli are Voigt's averages, an upper bound. Neighbours are counted within 1.32 times the cation's usual distance to its three nearest anions, and their means are over the cations. The mean bond length averages each kind of bond's median. The formation energy is from the elements' crystals and molecules, whose runs had their own cutoff and k-meshes, with no correction. The electrons' responses are plain r²SCAN's. The spectrum is of independent electrons on a finer mesh, with the empty bands raised by HSE06's shift. Tauc's line is fitted where α is 30,000 to 200,000 per cm, and no gap is given where it ends well below the cells' lowest transitions. The index is at 633 nm, from ε∞ in a finite field, with that spectrum's dispersion.", "check_against_measurements": {"summary": "Against measurements on dense films and bulk glasses of oxides and oxynitrides, this method's mean error, and its root-mean-square error in a change, were: density 1% low and 5% (45 cases); Young's modulus 18% low and 21% (29 cases); index 1% high and 3% (34 cases); dielectric constant κ 3% low and 37% (76 cases); Tauc gap 13% low and 23% (31 cases, and 1 with no value). Over amorphous materials of all sorts, they were 1% high and 2% for 50 bond lengths, and 1% high and 13% for 53 coordination numbers. No formation energy or thermal conductivity was compared.", "properties": {"density": {"bar": "met", "least_change_taken_as_resolved": "12%"}, "Young's modulus": {"bar": "missed, with an error in a change of 21% (23% among films), against a bar of 11% and 64% for predicting no change", "least_change_taken_as_resolved": "26%"}, "refractive index": {"bar": "missed, with an error in a change of 4.1% among films, against a bar of 3.5% and 19% for predicting no change", "least_change_taken_as_resolved": "7%"}, "dielectric constant κ": {"bar": "missed, with an error in a change of 37% (45% among films), against a bar of 15% and 90% for predicting no change", "least_change_taken_as_resolved": "57%"}, "Tauc gap": {"bar": "missed, with an error in a change of 23%, against a bar of 9% and 39% for predicting no change", "least_change_taken_as_resolved": "26%"}, "mean bond length": {"bar": "missed, with an error in a change of 2.7% among films, against a bar of 2% and 22% for predicting no change", "least_change_taken_as_resolved": "4%"}, "mean coordination number": {"bar": "missed, with an error in a change of 13% (15% among films), against a bar of 10% and 69% for predicting no change", "least_change_taken_as_resolved": "17%"}}}, "atoms_in_the_cell": {"Li": 4, "O": 64, "Si": 31}, "density_g_per_cm3": 2.22, "youngs_modulus_gpa": 67.797, "mean_coordination": 3.857, "mean_bond_length_angstrom": 1.658, "formation_energy_ev_per_atom": -2.914, "bulk_modulus_gpa": 44.181, "shear_modulus_gpa": 27.244, "failures": [], "structure_from_the_learned_potential": {"cubic_cell_side_angstrom": 11.298, "positions_angstrom": {"Li": [[1.854, 2.854, 6.83], [5.616, 9.49, 11.115], [0.169, 5.647, 6.346], [1.986, 10.579, 7.518]], "O": [[5.536, 6.991, 8.551], [10.631, 0.443, 6.56], [2.564, 11.117, 2.795], [4.408, 3.441, 3.36], [8.314, 5.954, 5.184], [7.2, 0.001, 2.644], [8.43, 4.758, 2.884], [0.943, 1.694, 2.029], [5.538, 3.023, 8.324], [8.141, 11.159, 7.054], [2.271, 1.274, 7.706], [9.176, 0.207, 4.343], [2.565, 8.606, 2.238], [5.822, 7.049, 5.954], [5.234, 3.881, 10.822], [2.94, 6.666, 8.488], [10.993, 9.713, 4.821], [0.509, 0.794, 4.341], [5.065, 0.94, 3.661], [4.905, 9.823, 2.937], [9.923, 0.203, 1.888], [6.765, 8.487, 0.555], [9.66, 5.039, 7.249], [2.248, 4.551, 2.36], [10.289, 1.863, 0.103], [1.002, 5.415, 9.617], [4.658, 5.385, 1.743], [5.066, 2.366, 5.771], [6.741, 9.01, 7.302], [1.727, 8.765, 11.071], [7.918, 6.705, 7.958], [1.112, 1.232, 10.114], [3.246, 4.146, 9.034], [7.16, 7.055, 2.826], [11.107, 4.9, 3.035], [6.17, 5.098, 4.242], [8.585, 8.936, 5.476], [10.487, 7.244, 8.656], [9.65, 3.767, 4.996], [1.121, 6.608, 1.324], [4.33, 6.3, 10.735], [6.843, 5.841, 0.442], [11.21, 8.825, 1.659], [3.791, 10.212, 0.577], [4.124, 8.693, 9.843], [1.21, 8.994, 7.764], [2.763, 10.759, 9.467], [8.841, 9.379, 2.669], [9.914, 0.775, 9.019], [3.781, 5.854, 4.255], [10.937, 3.221, 9.353], [3.772, 1.818, 9.946], [9.088, 7.23, 1.172], [2.712, 1.903, 4.342], [9.941, 9.604, 7.962], [1.567, 4.738, 7.089], [0.097, 4.392, 0.496], [7.347, 3.765, 6.507], [6.461, 10.428, 5.054], [10.119, 7.493, 3.69], [10.762, 7.599, 6.245], [9.853, 2.636, 2.605], [9.58, 5.308, 9.879], [4.845, 4.777, 6.5]], "Si": [[10.644, 1.626, 1.641], [9.781, 4.027, 3.374], [4.331, 2.18, 4.331], [0.83, 5.094, 1.779], [9.831, 8.193, 2.228], [8.675, 4.593, 6.028], [3.744, 4.845, 2.931], [11.068, 8.431, 7.708], [7.53, 5.798, 3.737], [5.941, 10.903, 3.596], [7.499, 9.919, 6.194], [2.49, 1.067, 9.256], [5.745, 3.453, 6.785], [2.997, 9.615, 10.549], [8.764, 10.959, 2.856], [9.64, 11.161, 7.715], [10.054, 8.399, 5.035], [10.89, 1.717, 9.921], [1.334, 8.189, 1.248], [3.482, 9.945, 2.177], [6.544, 7.412, 7.398], [10.634, 11.274, 5.02], [1.72, 1.072, 3.336], [11.04, 4.61, 10.199], [4.186, 7.135, 9.378], [2.158, 5.228, 8.474], [4.461, 3.234, 9.544], [5.09, 5.772, 5.247], [7.412, 7.219, 1.172], [9.348, 6.121, 8.481], [5.317, 5.332, 0.272]]}}, "structure_relaxed_by_dft": {"cubic_cell_side_angstrom": 11.286, "positions_angstrom": {"Li": [[1.785, 2.835, 6.811], [5.627, 9.506, 11.062], [0.167, 5.665, 6.309], [2.054, 10.546, 7.497]], "O": [[5.544, 6.958, 8.559], [10.609, 0.477, 6.537], [2.562, 11.107, 2.763], [4.413, 3.444, 3.365], [8.307, 5.948, 5.189], [7.191, 11.284, 2.625], [8.42, 4.752, 2.887], [0.942, 1.705, 2.004], [5.531, 3.012, 8.327], [8.129, 11.147, 7.045], [2.266, 1.268, 7.698], [9.159, 0.213, 4.329], [2.572, 8.581, 2.241], [5.812, 7.05, 5.956], [5.215, 3.884, 10.821], [2.944, 6.651, 8.456], [10.973, 9.707, 4.824], [0.508, 0.79, 4.307], [5.066, 0.941, 3.65], [4.898, 9.802, 2.942], [9.923, 0.19, 1.875], [6.761, 8.498, 0.562], [9.658, 5.042, 7.25], [2.248, 4.534, 2.364], [10.255, 1.876, 0.099], [1.005, 5.415, 9.602], [4.651, 5.397, 1.752], [5.067, 2.36, 5.767], [6.717, 9.007, 7.307], [1.728, 8.736, 11.062], [7.918, 6.709, 7.948], [1.098, 1.237, 10.11], [3.236, 4.137, 9.021], [7.151, 7.049, 2.826], [11.096, 4.883, 3.039], [6.164, 5.094, 4.249], [8.57, 8.908, 5.488], [10.478, 7.252, 8.658], [9.639, 3.755, 4.998], [1.119, 6.589, 1.328], [4.299, 6.301, 10.731], [6.826, 5.849, 0.434], [11.205, 8.809, 1.673], [3.793, 10.182, 0.568], [4.116, 8.684, 9.805], [1.246, 8.967, 7.78], [2.746, 10.748, 9.467], [8.833, 9.362, 2.68], [9.893, 0.787, 9.005], [3.773, 5.854, 4.259], [10.924, 3.23, 9.337], [3.755, 1.816, 9.951], [9.079, 7.22, 1.171], [2.712, 1.898, 4.323], [9.965, 9.613, 7.931], [1.556, 4.731, 7.066], [0.106, 4.376, 0.495], [7.344, 3.757, 6.519], [6.456, 10.413, 5.045], [10.108, 7.474, 3.696], [10.769, 7.592, 6.247], [9.838, 2.62, 2.609], [9.57, 5.317, 9.883], [4.843, 4.772, 6.502]], "Si": [[10.626, 1.623, 1.63], [9.767, 4.013, 3.377], [4.333, 2.176, 4.326], [0.831, 5.075, 1.783], [9.822, 8.177, 2.234], [8.67, 4.585, 6.033], [3.74, 4.844, 2.936], [11.081, 8.427, 7.707], [7.522, 5.793, 3.739], [5.938, 10.889, 3.585], [7.485, 9.903, 6.192], [2.476, 1.066, 9.253], [5.741, 3.445, 6.787], [2.99, 9.593, 10.529], [8.755, 10.945, 2.842], [9.633, 11.165, 7.696], [10.044, 8.385, 5.04], [10.865, 1.728, 9.909], [1.336, 8.168, 1.256], [3.483, 9.924, 2.171], [6.537, 7.406, 7.402], [10.621, 11.274, 5.003], [1.722, 1.076, 3.308], [11.03, 4.615, 10.191], [4.179, 7.12, 9.36], [2.154, 5.218, 8.452], [4.449, 3.228, 9.542], [5.082, 5.773, 5.251], [7.401, 7.22, 1.171], [9.344, 6.126, 8.478], [5.299, 5.338, 0.278]]}}, "run_times": ["melt and quench on the learned potential PET-MAD-S 1.6 (with VASP's single points, to correct its pressure), 6 runs (99 to 102 atoms): 6,516 to 7,664 s each on 4 vCPUs (AMD EPYC, Intel Xeon).", "r²SCAN+rVV10 relaxation in VASP, 6 runs (99 to 102 atoms): 218 to 592 s each on 16 vCPUs (AMD EPYC, Intel Xeon).", "r²SCAN response to a field in VASP, 4 runs (99 atoms): 587 to 1,632 s each on 16 vCPUs (AMD EPYC, Intel Xeon).", "r²SCAN response to a field in VASP (again, by damped steps, as the Born charges had missed their sum rule), 3 runs (99 atoms): 916 to 1,562 s each on 16 vCPUs (AMD EPYC, Intel Xeon).", "r²SCAN+rVV10 force constants in VASP, 4 runs (99 atoms): 451 to 1,027 s each on 16 vCPUs (AMD EPYC, Intel Xeon).", "r²SCAN+rVV10 elastic constants in VASP, 6 runs (99 to 102 atoms): 523 to 1,128 s each on 16 vCPUs (AMD EPYC, Intel Xeon).", "HSE06 levels in VASP, 4 runs (99 atoms): 113 to 153 s each on 16 vCPUs (AMD EPYC, Intel Xeon).", "r²SCAN optical spectrum in VASP, 4 runs (99 atoms): 320 to 1,031 s each on 16 vCPUs (AMD EPYC, Intel Xeon)."]}